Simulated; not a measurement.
{"film": "amorphous TiSi₂O₆", "gas": "NH₃", "bond": "Si–O", "reaction": "Si–O + NH₃ → Si–NH₂ + H–O", "method": "Plane-wave PAW DFT in VASP 6.6.1, at Γ, in fixed periodic cells with one molecule and no spin. The learned potential PET-MAD, with D3(BJ), proposed paths from each bond's roomiest sides, chose the bonds that DFT repeats, and chose the optimiser's steps. r²SCAN+rVV10 converged every minimum and saddle on its own forces at 400 eV, and relaxed down both sides of each saddle. Vibrations, and the energies that an outcome or a doubt quotes, are also at those settings. The other energies are single points at those structures, at 600 eV and with harder PAW datasets for most non-metals, in r²SCAN+rVV10, r²SCAN, rev-vdW-DF2 and PBE0-D3(BJ), of which the last three may prefer other structures. The top and the products were also tried as a triplet and with opposed spins, in r²SCAN+rVV10.", "cells": "The film is modelled by 5 periodic cells, with no surface, which were chosen from 8 for a low energy and a wide gap. They were quenched from the melt, with springs to keep hot anions from pairing: 3 by the learned potential NEP89, under 1 GPa, at a median of about 10 K/ps and 2 by the learned potential PET-MAD-S 1.6 at a median of about 300 K/ps. The learned potential PET-MAD-S 1.6 then annealed each briefly and kept whichever of 210 or more local disturbances lowered it, and r²SCAN+rVV10 relaxed it to zero stress. This record uses 3 of them, with their atoms relaxed again in VASP.", "atoms_in_a_cell": {"O": 72, "Si": 24, "Ti": 12}, "check_against_measurements": "These reactions missed our check against the literature, which is thin, and covers only H₂O and H₂ at Si–O, Ge–O, Si–Si and Si–N. With zero-point energies, r²SCAN+rVV10's lowest energies of reaction were 0.5 to 1.6 eV under four measured enthalpies, in silica, a sodium silicate and amorphous silicon, with one sign right. That mean error of 1.1 eV, or 530% of their size, misses both our first mark of 35% and the looser 0.3 eV that replaced it. Looking afterwards, we found each measured value between our lowest and typical ones, so these quickly made cells' most strained bonds are probably weaker than those that such measurements see. Only two of three measured orders were right, as H₂ came out harder to free from silicon than from its nitride. Two barriers met their mark of 25% on average, which says little: H₂'s release from silicon was 36% too high, and SiO₂'s typical barrier for H₂O matched a value that a model only extrapolates from the growth of cracks.", "known_errors": "In 14 such reactions of small molecules, all four functionals put the top too low against CCSD(T), by 0.16 to 0.23 eV on average (12 to 18%). So their agreement doesn't bound the error, and a rate may be 10³ to 10⁴ times too high at 25 °C, though tunnelling would raise the true one. Their energies of reaction were 0.03 to 0.05 eV off (4 to 8%). At 26 bonds in films, none of them a sulphide or selenide, our second DFT code agreed in r²SCAN+rVV10 to about 0.01 eV (1 to 2%). So did a 2×2×2 mesh, but for In₂O₃ and silicon's Si–Si, where it was 0.05 to 0.08 eV higher (3 to 13%). The search can miss the molecule's lowest pose near a bond, which leaves a barrier too low. The rest is by the learned potential. In a cell twice as wide, tops moved by 0.05 eV on average (3%) and products by 0.08 eV (13%), mostly down. The choice of random bonds leaves a typical value unsure by about 0.2 eV (11% of a top, and 27% of an energy of reaction), and a lowest value depends on these cells' few most strained bonds. The search is less sure in a film with a metal. In three of six such cases, twice the effort found a top or products 0.3 to 0.4 eV lower (about half the lowest values' mean size). It moved medians by up to 0.4 eV (45% of their mean size) for H₂O, and by up to 1.9 eV (160%) for HBr in Al₂O₃, so a large molecule's typical values in a dense film mean little.", "definitions": "The molecule H–Y splits across one of the film's bonds M–X, to give M–Y and X–H. Here M is Si, X is O, and Y is the molecule's N. In a silicate X may have no second Si, so that the reaction there cuts no bridge between two Si. Energies over the free gas include the strain of making room in a cell of fixed volume, which a surface would spare, and which can outweigh the bonds' own energies in a dense film or for a large molecule. The molecule reacts alone, inside the film. A second molecule, a surface, a charge or a radical can lower the barrier greatly. Other reactions, as where H goes to an atom that isn't bonded to M, weren't searched, and may be easier or end lower. These products too may lie lower once they have moved further apart. The top is the path's highest saddle, and the barrier counts from the lowest minimum found before it, which is usually the intact molecule near the bond or bound to M. Its way through the film to that minimum isn't included, and may be the slower step. The potential also proposed other forms of the molecule and of the products near the path's two ends, and the ways between those and the path weren't followed. The energy of reaction is that of the products' lowest form found. Where the film relaxed lower once the gas was taken away, energies count from that. Rates are for one bond, by harmonic transition-state theory, with no tunnelling or back reaction. Only the molecule, M, X and X's own H vibrate, none more softly than 60 cm⁻¹. A prefactor goes with the barrier as given, and so holds the zero-point term. The rate at 1 bar is the rate once there times the chance that a molecule is there, in equilibrium with an ideal gas, and free energies have each gas at 1 bar. The film needn't last at these temperatures.", "search": "The cells have 289 such bonds. The potential searched 24 at random, and 24 more whose tops or products were their cell's lowest in a quicker look at the rest. At the random ones it found a saddle at 23 and other bonds reacting too or instead at 1. Those counts aren't DFT's. At each bond with a barrier the potential then tried eight more poses of the intact molecule, and any in which the film had moved far or settled was passed over. DFT relaxed the lowest if it looked likely to add at least 0.08 eV and a tenth to the barrier, beyond any lasting change of the film at the path's start. ", "summary_eV": {"the lowest top over the free gas": {"r²SCAN+rVV10": -0.18, "r²SCAN": 0.06, "rev-vdW-DF2": -0.13, "PBE0-D3(BJ)": -0.18}, "the barrier at the bond with the lowest top": {"r²SCAN+rVV10": 1.08, "r²SCAN": 1.08, "rev-vdW-DF2": 1.05, "PBE0-D3(BJ)": 0.92}, "the lowest energy of reaction": {"r²SCAN+rVV10": -0.82, "r²SCAN": -0.53, "rev-vdW-DF2": -0.55, "PBE0-D3(BJ)": -0.81, "note": "With the gas taken from the path's start, the film relaxes to a form 0.24 eV over its first, so energies over the bare film may be too high by as much, and the barrier off by as much."}, "a typical top over the free gas": {"r²SCAN+rVV10": 1.72, "r²SCAN": 2.02, "rev-vdW-DF2": 1.72, "PBE0-D3(BJ)": 1.83, "note": "It's over 3 bonds. M and X stay bonded at 2 of them. A doubt at one of them: With the gas taken from the path's start, the film relaxes to a form 0.55 eV over its first, so energies over the bare film may be too high by as much, and the barrier off by as much."}, "a typical barrier": {"r²SCAN+rVV10": 2.42, "r²SCAN": 2.44, "rev-vdW-DF2": 2.26, "PBE0-D3(BJ)": 2.48, "note": "It's over 3 bonds. M and X stay bonded at 2 of them. A doubt at one of them: With the gas taken from the path's start, the film relaxes to a form 0.55 eV over its first, so energies over the bare film may be too high by as much, and the barrier off by as much."}, "a typical energy of reaction": {"r²SCAN+rVV10": 0.68, "r²SCAN": 0.98, "rev-vdW-DF2": 0.7, "PBE0-D3(BJ)": 0.76, "note": "It's over 3 bonds. M and X stay bonded at 2 of them. A doubt at one of them: With the gas taken from the path's start, the film relaxes to a form 0.55 eV over its first, so energies over the bare film may be too high by as much, and the barrier off by as much."}}, "methods_agree_on": {"the sign of the lowest energy of reaction": true, "the sign of a typical energy of reaction": true, "the order of the bonds' tops": false, "the order of their energies of reaction": true}, "bonds": [{"cell": 1, "atoms_M_and_X": [74, 21], "chosen_for": "being typical", "outcome": "The path has one saddle. The barrier counts from another minimum of the molecule's, which lies 1.27 eV under the path's start. The molecule rests on another atom than M, and the barrier includes its move from there, where it may split more easily.", "over_the_free_gas_and_the_bare_film_eV": {"before the top": {"r²SCAN+rVV10": -0.66, "r²SCAN": -0.41, "rev-vdW-DF2": -0.55, "PBE0-D3(BJ)": -0.61}, "top": {"r²SCAN+rVV10": 1.69, "r²SCAN": 1.96, "rev-vdW-DF2": 1.68, "PBE0-D3(BJ)": 1.73}, "products": {"r²SCAN+rVV10": 0.66, "r²SCAN": 0.94, "rev-vdW-DF2": 0.66, "PBE0-D3(BJ)": 0.72}}, "barrier_eV": {"r²SCAN+rVV10": 2.35, "r²SCAN": 2.37, "rev-vdW-DF2": 2.23, "PBE0-D3(BJ)": 2.34}, "r²SCAN+rVV10": {"zero-point_energies_to_add_eV": {"before the top": 0.12, "top": -0.01, "products": 0.1}, "top's_imaginary_wavenumber_with_the_rest_of_the_film_held_per_cm": 605, "film_relaxed_lower_by_eV": 0.05, "bare_film": {"M's_neighbours_Å": "O 1.60, O 1.63, O 1.63, O 1.65", "X's_neighbours_Å": "Si 1.63, Si 1.64", "angles_at_X_from_M_degrees": [126], "distances_Å": {"M–X": 1.63}, "Bader_charges": {"M": 3.25, "X": -1.63}, "gap_at_Γ_eV": {"r²SCAN+rVV10": 3.67, "PBE0-D3(BJ)": 5.76}}, "before the top": {"distances_Å": {"M–X": 1.63, "M–Y": 5.31, "Y–H": 1.02, "X–H": 3.89}, "Bader_charges": {"M": 3.25, "X": -1.63, "Y": -1.26, "H": 0.46}, "Y's_neighbours_Å": "H 1.02, H 1.02, H 1.02, Ti 2.39", "other_bonds_changed": {"made": {"O–Ti": 1, "Ti–N(Y)": 1}}, "gap_at_Γ_eV": {"r²SCAN+rVV10": 3.71, "PBE0-D3(BJ)": 5.8}}, "top": {"distances_Å": {"M–X": 2.05, "M–Y": 1.84, "Y–H": 1.33, "X–H": 1.14}, "Bader_charges": {"M": 3.23, "X": -1.51, "Y": -1.55, "H": 0.59}, "other_bonds_changed": {"made": {"O–Ti": 1}}, "gap_at_Γ_eV": {"r²SCAN+rVV10": 3.6, "PBE0-D3(BJ)": 5.66}}, "products": {"distances_Å": {"M–X": 2.61, "M–Y": 1.76, "Y–H": 3.34, "X–H": 0.97}, "Bader_charges": {"M": 3.21, "X": -1.45, "Y": -1.57, "H": 0.64}, "Y's_neighbours_Å": "H 1.02, H 1.02, Si 1.76, Ti 2.31", "other_bonds_changed": {"made": {"O–Ti": 1, "Ti–N(Y)": 1}}, "gap_at_Γ_eV": {"r²SCAN+rVV10": 3.71, "PBE0-D3(BJ)": 5.8}}, "atoms_about_M_at_the_top_Å": "Si(M) 0.00 0.00 0.00; O 1.09 1.11 0.40; O -0.90 -0.34 1.31; O 1.01 -1.38 -0.18; N(Y) -0.87 -0.40 -1.56; O(X) -1.13 1.62 -0.56; H(H) -1.18 0.88 -1.44; H -1.72 -0.95 -1.43; H -0.41 -0.73 -2.40; Ti 0.62 -2.84 -1.43; Si -2.62 2.20 -0.28; O -3.60 0.99 0.19; O 1.22 -1.83 -3.10; O -1.16 -3.20 -1.73; O -2.49 3.36 0.84; O -3.17 2.77 -1.69; O -2.40 1.43 -3.86", "rates": {"25 °C": {"log10_prefactor_per_s": 14.4, "log10_rate_once_there_per_s": -25.3, "log10_rate_at_1_bar_per_s": -25.3, "its_range_over_the_methods": [-27.9, -23.5], "free_energy_of_reaction_eV": 1.22}, "400 °C": {"log10_prefactor_per_s": 13.3, "log10_rate_once_there_per_s": -4.3, "log10_rate_at_1_bar_per_s": -7.7, "its_range_over_the_methods": [-9.7, -7.6], "free_energy_of_reaction_eV": 1.83}, "900 °C": {"log10_prefactor_per_s": 12.9, "log10_rate_once_there_per_s": 2.8, "log10_rate_at_1_bar_per_s": -2.2, "its_range_over_the_methods": [-3.3, -2.1], "free_energy_of_reaction_eV": 2.59}}}}, {"cell": 1, "atoms_M_and_X": [77, 19], "chosen_for": "being typical", "outcome": "The path has one saddle. The barrier counts from another minimum of the molecule's, which lies 0.45 eV under the path's start. The molecule rests on another atom than M, and the barrier includes its move from there, where it may split more easily. M and X stay bonded in the products.", "over_the_free_gas_and_the_bare_film_eV": {"before the top": {"r²SCAN+rVV10": -1.0, "r²SCAN": -0.73, "rev-vdW-DF2": -0.83, "PBE0-D3(BJ)": -0.99}, "top": {"r²SCAN+rVV10": 1.76, "r²SCAN": 2.05, "rev-vdW-DF2": 1.77, "PBE0-D3(BJ)": 1.85}, "products": {"r²SCAN+rVV10": 0.87, "r²SCAN": 1.15, "rev-vdW-DF2": 0.86, "PBE0-D3(BJ)": 0.93}}, "barrier_eV": {"r²SCAN+rVV10": 2.77, "r²SCAN": 2.79, "rev-vdW-DF2": 2.6, "PBE0-D3(BJ)": 2.84}, "r²SCAN+rVV10": {"zero-point_energies_to_add_eV": {"before the top": 0.15, "top": 0.05, "products": 0.12}, "top's_imaginary_wavenumber_with_the_rest_of_the_film_held_per_cm": 196, "film_relaxed_lower_by_eV": 0.05, "bare_film": {"M's_neighbours_Å": "O 1.61, O 1.62, O 1.63, O 1.64", "X's_neighbours_Å": "Si 1.61, Si 1.62", "angles_at_X_from_M_degrees": [134], "distances_Å": {"M–X": 1.61}, "Bader_charges": {"M": 3.25, "X": -1.62}, "gap_at_Γ_eV": {"r²SCAN+rVV10": 3.67, "PBE0-D3(BJ)": 5.76}}, "before the top": {"distances_Å": {"M–X": 1.62, "M–Y": 3.34, "Y–H": 1.03, "X–H": 3.97}, "Bader_charges": {"M": 3.25, "X": -1.63, "Y": -1.3, "H": 0.47}, "Y's_neighbours_Å": "H 1.02, H 1.03, H 1.03, Ti 2.18", "other_bonds_changed": {"made": {"O–Ti": 1, "Ti–N(Y)": 1}}, "gap_at_Γ_eV": {"r²SCAN+rVV10": 3.75, "PBE0-D3(BJ)": 5.85}}, "top": {"distances_Å": {"M–X": 1.8, "M–Y": 2.38, "Y–H": 1.81, "X–H": 1.0}, "Bader_charges": {"M": 3.19, "X": -1.55, "Y": -1.4, "H": 0.69}, "other_bonds_changed": {"made": {"O–Ti": 2, "Ti–N(Y)": 1}}, "gap_at_Γ_eV": {"r²SCAN+rVV10": 3.51, "PBE0-D3(BJ)": 5.51}}, "products": {"distances_Å": {"M–X": 1.99, "M–Y": 1.81, "Y–H": 2.63, "X–H": 0.98}, "Bader_charges": {"M": 3.21, "X": -1.51, "Y": -1.56, "H": 0.68}, "Y's_neighbours_Å": "H 1.02, H 1.02, Si 1.81, Ti 2.11", "other_bonds_changed": {"made": {"O–Ti": 2, "Ti–N(Y)": 1}}, "gap_at_Γ_eV": {"r²SCAN+rVV10": 3.73, "PBE0-D3(BJ)": 5.81}}, "atoms_about_M_at_the_top_Å": "Si(M) 0.00 0.00 0.00; O -0.65 1.48 -0.04; O 1.28 -0.18 -1.01; O 0.84 -0.22 1.40; O(X) -1.19 -0.86 -1.04; H(H) -1.68 -1.41 -0.37; N(Y) -1.14 -1.60 1.34; H -1.58 -0.86 1.89; Ti 2.57 -0.91 0.11; Si 0.06 2.91 -0.36; Ti 0.65 -2.10 2.08; Si -1.14 -1.44 -2.64; H -1.82 -2.37 1.28; O -0.24 -0.34 -3.36; O -3.71 -0.38 0.60; O -0.45 -2.88 -2.61; O -3.25 -2.83 -0.20; O -2.64 -1.46 -3.17; O -0.02 -3.73 2.57; Si -4.43 -1.66 -0.06", "rates": {"25 °C": {"log10_prefactor_per_s": 14.2, "log10_rate_once_there_per_s": -32.6, "log10_rate_at_1_bar_per_s": -32.6, "its_range_over_the_methods": [-33.8, -29.8], "free_energy_of_reaction_eV": 1.46}, "400 °C": {"log10_prefactor_per_s": 13.4, "log10_rate_once_there_per_s": -7.3, "log10_rate_at_1_bar_per_s": -9.0, "its_range_over_the_methods": [-11.2, -9.0], "free_energy_of_reaction_eV": 2.11}, "900 °C": {"log10_prefactor_per_s": 13.2, "log10_rate_once_there_per_s": 1.4, "log10_rate_at_1_bar_per_s": -3.0, "its_range_over_the_methods": [-4.3, -3.0], "free_energy_of_reaction_eV": 2.93}}}}, {"cell": 2, "atoms_M_and_X": [85, 62], "chosen_for": "a low top", "outcome": "The path has one saddle. The barrier counts from another minimum of the molecule's, which lies 0.56 eV under the path's start. The molecule rests on another atom than M, and the barrier includes its move from there, where it may split more easily. With the rest of the film held, the reacting atoms have no unstable vibration at the top, so their softest stands in for it, and any rate is rougher.", "over_the_free_gas_and_the_bare_film_eV": {"before the top": {"r²SCAN+rVV10": -1.26, "r²SCAN": -1.01, "rev-vdW-DF2": -1.18, "PBE0-D3(BJ)": -1.1}, "top": {"r²SCAN+rVV10": -0.18, "r²SCAN": 0.06, "rev-vdW-DF2": -0.13, "PBE0-D3(BJ)": -0.18}, "products": {"r²SCAN+rVV10": -0.7, "r²SCAN": -0.47, "rev-vdW-DF2": -0.56, "PBE0-D3(BJ)": -0.78}}, "barrier_eV": {"r²SCAN+rVV10": 1.08, "r²SCAN": 1.08, "rev-vdW-DF2": 1.05, "PBE0-D3(BJ)": 0.92}, "r²SCAN+rVV10": {"zero-point_energies_to_add_eV": {"before the top": 0.12, "top": 0.14, "products": 0.06}, "bare_film": {"M's_neighbours_Å": "O 1.61, O 1.62, O 1.63, O 1.64", "X's_neighbours_Å": "Si 1.64, Ti 1.85", "angles_at_X_from_M_degrees": [140], "distances_Å": {"M–X": 1.64}, "Bader_charges": {"M": 3.25, "X": -1.39}, "gap_at_Γ_eV": {"r²SCAN+rVV10": 3.83, "PBE0-D3(BJ)": 5.93}}, "before the top": {"distances_Å": {"M–X": 1.65, "M–Y": 3.92, "Y–H": 1.02, "X–H": 4.03}, "Bader_charges": {"M": 3.25, "X": -1.41, "Y": -1.24, "H": 0.47}, "Y's_neighbours_Å": "H 1.02, H 1.02, H 1.02, Ti 2.22", "other_bonds_changed": {"made": {"O–Ti": 1, "Ti–N(Y)": 1}}, "gap_at_Γ_eV": {"r²SCAN+rVV10": 3.37, "PBE0-D3(BJ)": 5.5}}, "top": {"distances_Å": {"M–X": 2.3, "M–Y": 1.84, "Y–H": 1.02, "X–H": 2.15}, "Bader_charges": {"M": 3.21, "X": -1.06, "Y": -1.47, "H": 0.52}, "gap_at_Γ_eV": {"r²SCAN+rVV10": 3.82, "PBE0-D3(BJ)": 5.9}}, "products": {"distances_Å": {"M–X": 3.27, "M–Y": 1.73, "Y–H": 1.6, "X–H": 1.03}, "Bader_charges": {"M": 3.22, "X": -1.14, "Y": -1.61, "H": 0.65}, "Y's_neighbours_Å": "H 1.02, H 1.02, Si 1.73", "gap_at_Γ_eV": {"r²SCAN+rVV10": 4.05, "PBE0-D3(BJ)": 6.09}}, "atoms_about_M_at_the_top_Å": "Si(M) 0.00 0.00 0.00; O 0.97 -0.93 0.89; O 0.68 1.12 -0.93; O -0.57 -1.02 -1.18; N(Y) -1.60 0.16 0.89; O(X) 0.09 1.81 1.42; H(H) -1.43 0.36 1.88; H -2.12 0.98 0.53; H -2.19 -0.68 0.79; Si 2.57 -1.23 0.72; O -2.80 -1.98 -0.30; Ti -0.37 3.43 1.34; O 0.20 3.75 -0.50; O -2.16 3.70 0.92; O -3.54 -0.70 2.84; O -1.12 3.33 3.46", "rates": {"25 °C": {"log10_prefactor_per_s": 11.9, "log10_rate_once_there_per_s": -6.4, "log10_rate_at_1_bar_per_s": -6.4, "its_range_over_the_methods": [-6.4, -3.6], "free_energy_of_reaction_eV": -0.2}, "400 °C": {"log10_prefactor_per_s": 12.0, "log10_rate_once_there_per_s": 3.9, "log10_rate_at_1_bar_per_s": 3.8, "its_range_over_the_methods": [3.1, 4.8], "free_energy_of_reaction_eV": 0.4}, "900 °C": {"log10_prefactor_per_s": 12.0, "log10_rate_once_there_per_s": 7.3, "log10_rate_at_1_bar_per_s": 4.9, "its_range_over_the_methods": [3.9, 4.9], "free_energy_of_reaction_eV": 1.16}}}}, {"cell": 3, "atoms_M_and_X": [78, 13], "chosen_for": "being typical", "outcome": "The path has one saddle. The barrier counts from another minimum of the molecule's, which lies 0.89 eV under the path's start. The molecule rests on another atom than M, and the barrier includes its move from there, where it may split more easily. M and X stay bonded in the products.", "over_the_free_gas_and_the_bare_film_eV": {"before the top": {"r²SCAN+rVV10": -0.42, "r²SCAN": -0.11, "rev-vdW-DF2": -0.23, "PBE0-D3(BJ)": -0.35}, "top": {"r²SCAN+rVV10": 1.71, "r²SCAN": 2.05, "rev-vdW-DF2": 1.72, "PBE0-D3(BJ)": 1.9}, "products": {"r²SCAN+rVV10": 0.5, "r²SCAN": 0.84, "rev-vdW-DF2": 0.57, "PBE0-D3(BJ)": 0.63}}, "barrier_eV": {"r²SCAN+rVV10": 2.13, "r²SCAN": 2.16, "rev-vdW-DF2": 1.95, "PBE0-D3(BJ)": 2.25}, "r²SCAN+rVV10": {"zero-point_energies_to_add_eV": {"before the top": 0.16, "top": 0.0, "products": 0.14}, "top's_imaginary_wavenumber_with_the_rest_of_the_film_held_per_cm": 1241, "bare_film": {"M's_neighbours_Å": "O 1.60, O 1.61, O 1.63, O 1.65", "X's_neighbours_Å": "Si 1.60, Ti 2.00, Ti 2.20", "angles_at_X_from_M_degrees": [100, 151], "distances_Å": {"M–X": 1.6}, "Bader_charges": {"M": 3.24, "X": -1.49}, "gap_at_Γ_eV": {"r²SCAN+rVV10": 3.71, "PBE0-D3(BJ)": 5.79}}, "before the top": {"distances_Å": {"M–X": 1.61, "M–Y": 3.11, "Y–H": 1.02, "X–H": 2.57}, "Bader_charges": {"M": 3.23, "X": -1.48, "Y": -1.25, "H": 0.45}, "Y's_neighbours_Å": "H 1.02, H 1.02, H 1.02, Ti 2.29", "other_bonds_changed": {"made": {"O–Ti": 2, "Ti–N(Y)": 1}}, "gap_at_Γ_eV": {"r²SCAN+rVV10": 3.51, "PBE0-D3(BJ)": 5.58}}, "top": {"distances_Å": {"M–X": 1.84, "M–Y": 1.86, "Y–H": 1.25, "X–H": 1.25}, "Bader_charges": {"M": 3.23, "X": -1.39, "Y": -1.55, "H": 0.55}, "other_bonds_changed": {"made": {"O–Ti": 2, "O(X)–Ti": 1}, "parted": {"O(X)–Ti": 1}}, "gap_at_Γ_eV": {"r²SCAN+rVV10": 3.68, "PBE0-D3(BJ)": 5.77}}, "products": {"distances_Å": {"M–X": 1.87, "M–Y": 1.81, "Y–H": 2.3, "X–H": 0.98}, "Bader_charges": {"M": 3.22, "X": -1.4, "Y": -1.57, "H": 0.63}, "Y's_neighbours_Å": "H 1.02, H 1.03, Si 1.81, Ti 2.24", "other_bonds_changed": {"made": {"O–Ti": 2, "O(X)–Ti": 1, "Ti–N(Y)": 1}, "parted": {"O(X)–Ti": 1}}, "gap_at_Γ_eV": {"r²SCAN+rVV10": 3.64, "PBE0-D3(BJ)": 5.74}}, "atoms_about_M_at_the_top_Å": "Si(M) 0.00 0.00 0.00; O 0.26 -0.42 1.55; O 1.31 -0.72 -0.70; O 0.37 1.61 -0.41; O(X) -1.69 0.66 0.35; N(Y) -1.11 -1.09 -1.02; H(H) -1.89 -0.28 -0.45; H -1.27 -1.99 -0.56; H -0.75 -1.29 -1.95; Si 1.94 2.20 -0.56; Ti -1.78 2.43 -0.74; O -1.47 1.22 -2.65; O -2.71 -1.92 1.06; Ti -2.30 1.63 2.19; O -2.11 3.03 0.88; Ti -2.93 -0.09 -2.55; O -2.74 0.01 2.87; O -3.51 1.83 -1.26; O -3.88 -0.89 -1.20; Si -4.08 -1.61 0.22", "rates": {"25 °C": {"log10_prefactor_per_s": 15.4, "log10_rate_once_there_per_s": -20.6, "log10_rate_at_1_bar_per_s": -24.0, "its_range_over_the_methods": [-29.7, -24.0], "free_energy_of_reaction_eV": 1.12}, "400 °C": {"log10_prefactor_per_s": 14.0, "log10_rate_once_there_per_s": -1.9, "log10_rate_at_1_bar_per_s": -8.1, "its_range_over_the_methods": [-10.7, -8.1], "free_energy_of_reaction_eV": 1.78}, "900 °C": {"log10_prefactor_per_s": 13.6, "log10_rate_once_there_per_s": 4.5, "log10_rate_at_1_bar_per_s": -2.6, "its_range_over_the_methods": [-4.0, -2.6], "free_energy_of_reaction_eV": 2.62}}}, "doubts": ["Some of these results are doubtful; see the notes after them."], "notes_on_the_results": {"doubts": ["With the gas taken from the path's start, the film relaxes to a form 0.55 eV over its first, so energies over the bare film may be too high by as much, and the barrier off by as much."]}}, {"cell": 3, "atoms_M_and_X": [90, 8], "chosen_for": "a low top", "outcome": "The path has 2 saddles. The barrier counts from another minimum of the molecule's, which lies 0.37 eV under the path's start. That minimum was found close by in another search, which may not be among these runs. With the rest of the film held, the reacting atoms have no unstable vibration at the top, so their softest stands in for it, and any rate is rougher.", "over_the_free_gas_and_the_bare_film_eV": {"before the top": {"r²SCAN+rVV10": -0.57, "r²SCAN": -0.28, "rev-vdW-DF2": -0.48, "PBE0-D3(BJ)": -0.5}, "top": {"r²SCAN+rVV10": -0.17, "r²SCAN": 0.12, "rev-vdW-DF2": -0.14, "PBE0-D3(BJ)": -0.07}, "products": {"r²SCAN+rVV10": -0.28, "r²SCAN": 0.01, "rev-vdW-DF2": -0.11, "PBE0-D3(BJ)": -0.17}}, "barrier_eV": {"r²SCAN+rVV10": 0.39, "r²SCAN": 0.39, "rev-vdW-DF2": 0.34, "PBE0-D3(BJ)": 0.43}, "r²SCAN+rVV10": {"zero-point_energies_to_add_eV": {"before the top": 0.15, "top": 0.13, "products": 0.1}, "each_step's_start,_saddle_and_end_over_the_path's_start,_at_the_search's_settings,_eV": [[0.0, 0.03, -0.33], [-0.33, 0.03, -0.06]], "film_relaxed_lower_by_eV": 0.09, "bare_film": {"M's_neighbours_Å": "O 1.60, O 1.62, O 1.64, O 1.66", "X's_neighbours_Å": "Si 1.66, Ti 1.82", "angles_at_X_from_M_degrees": [142], "distances_Å": {"M–X": 1.66}, "Bader_charges": {"M": 3.25, "X": -1.36}, "gap_at_Γ_eV": {"r²SCAN+rVV10": 3.7, "PBE0-D3(BJ)": 5.79}}, "before the top": {"distances_Å": {"M–X": 1.75, "M–Y": 1.88, "Y–H": 1.03, "X–H": 2.93}, "Bader_charges": {"M": 3.24, "X": -1.34, "Y": -1.46, "H": 0.48}, "Y's_neighbours_Å": "H 1.03, H 1.03, H 1.03, Si 1.88", "other_bonds_changed": {"made": {"O–Ti": 3}, "parted": {"O–Ti": 1}}, "gap_at_Γ_eV": {"r²SCAN+rVV10": 3.61, "PBE0-D3(BJ)": 5.7}}, "top": {"distances_Å": {"M–X": 2.15, "M–Y": 1.85, "Y–H": 1.03, "X–H": 1.99}, "Bader_charges": {"M": 3.22, "X": -1.15, "Y": -1.5, "H": 0.54}, "other_bonds_changed": {"made": {"O–Ti": 2}}, "gap_at_Γ_eV": {"r²SCAN+rVV10": 3.73, "PBE0-D3(BJ)": 5.82}}, "products": {"distances_Å": {"M–X": 2.9, "M–Y": 1.73, "Y–H": 2.5, "X–H": 0.99}, "Bader_charges": {"M": 3.22, "X": -1.21, "Y": -1.59, "H": 0.67}, "Y's_neighbours_Å": "H 1.02, H 1.02, Si 1.73, Ti 2.35", "other_bonds_changed": {"made": {"O–Ti": 2, "Ti–N(Y)": 1}}, "gap_at_Γ_eV": {"r²SCAN+rVV10": 3.52, "PBE0-D3(BJ)": 5.55}}, "atoms_about_M_at_the_top_Å": "Si(M) 0.00 0.00 0.00; O -0.20 -0.49 -1.54; O 0.27 -1.17 1.11; O -1.56 0.46 0.56; N(Y) 0.58 1.76 0.07; O(X) 2.14 -0.05 -0.20; H(H) 1.51 1.83 -0.37; H -0.06 2.38 -0.47; H 0.64 2.10 1.03; Si 1.56 -2.16 1.29; O -1.59 2.60 -1.39; O 1.91 -2.86 -0.15; Ti 3.64 -0.31 0.58; O 2.90 -1.47 1.86; O 2.76 2.54 -1.56; O 4.38 -1.76 -0.44; O 2.40 4.36 0.26; Si 2.50 4.12 -1.33; O 4.88 1.00 -0.45", "rates": {"25 °C": {"log10_prefactor_per_s": 12.8, "log10_rate_once_there_per_s": 6.2, "log10_rate_at_1_bar_per_s": 5.5, "its_range_over_the_methods": [0.7, 5.5], "free_energy_of_reaction_eV": 0.28}, "400 °C": {"log10_prefactor_per_s": 12.7, "log10_rate_once_there_per_s": 9.8, "log10_rate_at_1_bar_per_s": 4.9, "its_range_over_the_methods": [2.7, 4.9], "free_energy_of_reaction_eV": 0.91}, "900 °C": {"log10_prefactor_per_s": 12.7, "log10_rate_once_there_per_s": 11.0, "log10_rate_at_1_bar_per_s": 4.8, "its_range_over_the_methods": [3.6, 4.8], "free_energy_of_reaction_eV": 1.69}}}}, {"cell": 3, "atoms_M_and_X": [90, 55], "chosen_for": "low products", "outcome": "The path has 3 saddles. With the rest of the film held, the reacting atoms have no unstable vibration at the top, so their softest stands in for it, and any rate is rougher.", "over_the_free_gas_and_the_bare_film_eV": {"before the top": {"r²SCAN+rVV10": -0.66, "r²SCAN": -0.36, "rev-vdW-DF2": -0.53, "PBE0-D3(BJ)": -0.61}, "top": {"r²SCAN+rVV10": 0.0, "r²SCAN": 0.29, "rev-vdW-DF2": 0.24, "PBE0-D3(BJ)": 0.04}, "products": {"r²SCAN+rVV10": -0.82, "r²SCAN": -0.53, "rev-vdW-DF2": -0.55, "PBE0-D3(BJ)": -0.81}}, "barrier_eV": {"r²SCAN+rVV10": 0.65, "r²SCAN": 0.64, "rev-vdW-DF2": 0.77, "PBE0-D3(BJ)": 0.65}, "r²SCAN+rVV10": {"zero-point_energies_to_add_eV": {"before the top": 0.15, "top": 0.03, "products": 0.12}, "each_step's_start,_saddle_and_end_over_the_path's_start,_at_the_search's_settings,_eV": [[0.0, 0.14, 0.12], [0.12, 0.27, 0.26], [0.26, 0.68, -0.12]], "bare_film": {"M's_neighbours_Å": "O 1.61, O 1.62, O 1.64, O 1.64", "X's_neighbours_Å": "Si 1.61, Ti 1.82", "angles_at_X_from_M_degrees": [159], "distances_Å": {"M–X": 1.61}, "Bader_charges": {"M": 3.25, "X": -1.4}, "gap_at_Γ_eV": {"r²SCAN+rVV10": 3.71, "PBE0-D3(BJ)": 5.79}}, "before the top": {"distances_Å": {"M–X": 1.82, "M–Y": 1.88, "Y–H": 1.03, "X–H": 2.67}, "Bader_charges": {"M": 3.24, "X": -1.38, "Y": -1.46, "H": 0.48}, "Y's_neighbours_Å": "H 1.03, H 1.03, H 1.03, Si 1.88", "other_bonds_changed": {"made": {"O–Ti": 2, "O(X)–Ti": 1}, "parted": {"O–Ti": 1}}, "gap_at_Γ_eV": {"r²SCAN+rVV10": 3.61, "PBE0-D3(BJ)": 5.7}}, "top": {"distances_Å": {"M–X": 3.21, "M–Y": 1.72, "Y–H": 1.47, "X–H": 1.07}, "Bader_charges": {"M": 3.22, "X": -1.24, "Y": -1.6, "H": 0.63}, "other_bonds_changed": {"made": {"O–Ti": 2, "O(X)–Ti": 1}}, "gap_at_Γ_eV": {"r²SCAN+rVV10": 3.81, "PBE0-D3(BJ)": 5.87}}, "products": {"distances_Å": {"M–X": 3.39, "M–Y": 1.74, "Y–H": 2.52, "X–H": 0.98}, "Bader_charges": {"M": 3.22, "X": -1.25, "Y": -1.61, "H": 0.65}, "Y's_neighbours_Å": "H 1.02, H 1.03, Si 1.74, Ti 2.26", "other_bonds_changed": {"made": {"O–Ti": 2, "O(X)–Ti": 1, "Ti–N(Y)": 1}, "parted": {"O–Ti": 1}}, "gap_at_Γ_eV": {"r²SCAN+rVV10": 3.74, "PBE0-D3(BJ)": 5.81}}, "atoms_about_M_at_the_top_Å": "Si(M) 0.00 0.00 0.00; O -0.74 -0.41 -1.36; O 1.62 0.04 -0.08; O -0.38 -1.03 1.21; N(Y) -0.57 1.52 0.56; H(H) -1.80 0.94 1.12; H 0.00 1.95 1.29; H -0.81 2.21 -0.16; Si 0.77 -2.12 1.61; O(X) -2.85 0.74 1.27; O -2.57 2.75 -0.98; Ti -3.44 2.44 0.66; O -4.12 -1.54 1.21; O -2.67 3.68 1.74; Ti -4.32 -0.13 2.30; O -4.75 1.72 2.32", "rates": {"25 °C": {"log10_prefactor_per_s": 14.5, "log10_rate_once_there_per_s": 3.5, "log10_rate_at_1_bar_per_s": 3.5, "its_range_over_the_methods": [-0.5, 3.5], "free_energy_of_reaction_eV": -0.23}, "400 °C": {"log10_prefactor_per_s": 13.5, "log10_rate_once_there_per_s": 8.6, "log10_rate_at_1_bar_per_s": 4.3, "its_range_over_the_methods": [2.2, 4.3], "free_energy_of_reaction_eV": 0.42}, "900 °C": {"log10_prefactor_per_s": 13.2, "log10_rate_once_there_per_s": 10.4, "log10_rate_at_1_bar_per_s": 4.5, "its_range_over_the_methods": [3.3, 4.5], "free_energy_of_reaction_eV": 1.24}}}, "doubts": ["Some of these results are doubtful; see the notes after them."], "notes_on_the_results": {"doubts": ["With the gas taken from the path's start, the film relaxes to a form 0.24 eV over its first, so energies over the bare film may be too high by as much, and the barrier off by as much."]}}], "run_times": ["r²SCAN+rVV10 relaxation of the film alone, in VASP, 3 runs (108 atoms): 319 to 520 s each on 16 vCPUs (AMD EPYC).", "a search for the reaction's paths with the learned potential PET-MAD and D3(BJ), 3 runs (112 atoms): 2,918 to 6,972 s each on 8 vCPUs (Intel Xeon).", "r²SCAN+rVV10 search for the saddle and its two sides, in VASP, with the learned potential PET-MAD choosing the steps, 6 runs (112 atoms): 3,172 to 11,947 s each on 16 vCPUs (AMD EPYC, Intel Xeon).", "r²SCAN+rVV10 relaxation of the products, in VASP, with the learned potential PET-MAD choosing the steps, 6 runs (112 atoms): 371 to 1,026 s each on 16 vCPUs (AMD EPYC, Intel Xeon).", "r²SCAN+rVV10 relaxation of the film once the gas is taken out, in VASP, with the learned potential PET-MAD choosing the steps, 7 runs (108 atoms): 382 to 1,385 s each on 16 vCPUs (AMD EPYC, Intel Xeon).", "a search for the molecule's other poses with the learned potential PET-MAD and D3(BJ), 6 runs (112 atoms): 89 to 133 s each on 4 vCPUs (AMD EPYC, Intel Xeon).", "single points in r²SCAN+rVV10, then rev-vdW-DF2, then r²SCAN, then PBE0-D3(BJ), in VASP, 23 runs (4 to 112 atoms): 165 to 4,947 s each on 16 vCPUs (AMD EPYC, Intel Xeon).", "r²SCAN+rVV10 vibrations of the reacting atoms, by finite differences, in VASP, 24 runs (108 to 112 atoms): 1,032 to 4,975 s each on 16 vCPUs (AMD EPYC, Intel Xeon).", "r²SCAN+rVV10 single points with no spin, opposed spins and as a triplet, in VASP, 12 runs (112 atoms): 1,063 to 3,721 s each on 16 vCPUs (AMD EPYC, Intel Xeon).", "r²SCAN+rVV10 relaxation of the intact molecule, in VASP, with the learned potential PET-MAD choosing the steps (112 atoms): 269 s on 16 vCPUs (AMD EPYC).", "r²SCAN+rVV10 relaxation and vibrations of the free gas, in VASP (4 atoms): 650 s on 16 vCPUs (Intel Xeon)."]}